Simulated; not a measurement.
{"formula": "NiAuSn2", "space_group": "Pmmn", "property": "Mössbauer parameters", "of": {"nucleus": "197Au"}, "method": {"name": "r²SCAN", "program": "dft", "known_error": "Those of linear gold(I) were 11 to 38% too small, and those of square-planar gold(III) up to 1.9 mm/s off, most of all where the measured one is near zero."}, "notes": ["Spin–orbit coupling is left out, which can move the gradients at and beside Au and Sn. In our tests it moved some heavy elements' by next to nothing, and Bi's in Bi₂Se₃ by over half.", "The line was fitted to shifts from −1.47 to +2.45 mm/s, so one outside that range may be further off."], "structure": {"origin_choice": 2, "cell": {"a": 3.981, "b": 4.488, "c": 8.971}, "sites": [["Ni", "2a", 0.25, 0.25, 0.1667], ["Au", "2b", 0.25, 0.75, 0.3355], ["Sn", "2b", 0.25, 0.75, 0.0227], ["Sn", "2b", 0.25, 0.75, 0.6403]], "relaxed_in": "r²SCAN", "starting_structure": "a calculated one from the Alexandria database"}, "values": {"sites": {"Au": {"isomer_shift_mm_per_s": null, "quadrupole_splitting_mm_per_s": 2.66, "Vzz_1e21_V_per_m2": 25.1, "asymmetry": 0.08, "Vzz_axis": "along a"}}}, "ground_state": {"method": "r²SCAN", "program": "dft", "energy_above_hull_meV_per_atom": 76, "magnetic_order": "none"}, "notes_on_the_results": {"notes": ["The parameters are for atoms at rest. Velocities are for the γ ray of 77.3 keV. The splitting has the sign of eQVzz, for the ground level's tabulated quadrupole moment Q of +547 mb (Stone, IAEA, INDC(NDS)-0833, 2021).", "At Au the isomer shift comes out as +3.08 mm/s.", "By Löwdin's projections in the DFT code, Au's d orbitals hold 9.64 electrons, and dxy + dx²−y² − (dxz + dyz)/2 − dz² is −0.05, with z along the axis of Vzz. These counts move charge from anions to cations, so they compare only between sites with like neighbours, and to about 0.03 electron. A positive imbalance makes Vzz more positive, but uneven p orbitals, which aren't counted, often outweigh it.", "The isomer shift is against a source in Pt, from the density at the nucleus by a straight line that is fitted to the measured shifts of 12 sites. It misses those by nearly a fifth of their range, so the shift isn't given as a value.", "The remaining notes are on the crystal's structure and ground state.", "The crystal lies 76 meV per atom above another structure of this formula, one from the Materials Project in space group P-3m1."]}, "run_times": {"this_property": ["r²SCAN single point with electric field gradients (8 atoms, 2,520 k-points): 2.7 min on 4 vCPUs (Intel Xeon).", "r²SCAN single point with electric field gradients on a coarser k-mesh as a check (8 atoms, 1,100 k-points): 89 s on 4 vCPUs (Intel Xeon).", "r²SCAN single point (8 atoms, 540 k-points): 64 s on 4 vCPUs (Intel Xeon).", "Together these used 21 vCPU-minutes."]}}